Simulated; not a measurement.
{"fragment": "O3", "formula": "O3", "covered_by": "chd*, 2 in the cell, or 1.2 a nm²", "abbreviations": {"chd": "1,3-cyclohexadiene, C6H8"}, "face": "Ru(10-15)", "about": "Part of a network of reactions for the thermal atomic layer deposition of Ru on itself. The slab was cut from the crystal at rev-vdW-DF2's lattice (a = 2.711, c = 4.276 Å), and is 7.2 Å thick, with its lowest 50% of atoms held. It has narrow (0001) terraces, between steps of both close-packed sorts. In rev-vdW-DF2's tests of this slab with Cl, CO and an adatom, a finer k-mesh than the energies' moved an energy of adsorption by up to 0.01 eV (0.6%), a wider cell (where the site was the same) by 0.01 eV (0.6%), and more held layers by 0.13 eV (7.0%), where the percentages are of those energies' mean size.", "method": "Plane-wave PAW DFT in our DFT code. rev-vdW-DF2 made the structures and vibrations, from starts that learned potentials proposed, and r²SCAN+rVV10, optB88-vdW and RPBE are single points on those structures. optB88-vdW is close kin to rev-vdW-DF2, so their agreement shows little. RPBE has no dispersion, so it binds large fragments too weakly, to the slab and to each other. A star marks what is adsorbed. Energies are electronic, with no zero-point energy unless they say so. PET-MAD ran with D3 dispersion. The slab is Ru100, with its lowest 50 atoms held, in a cell of 1.69 nm² by 25 Å, with a dipole correction. Its k-mesh is 2×2 shifted for structures and 2×2 shifted for energies, which are extrapolated from a Gaussian smearing of 0.2 eV. Each energy had a search for lower electronic states. rev-vdW-DF2's also tested for a magnet, and the other methods have spin only where it found one. In a bond or a structure the slab's atoms are marked (s) and the layer's (l), and z is from the slab's highest atom under the layer alone. Atoms count as bonded within 1.22 times the sum of their covalent radii plus 0.1 Å, and hollows of different stacking aren't told apart. Wavenumbers are with the slab held still, so by the reduced mass the stretch of a bond to one of its atoms is too low, by up to about half where that atom is much the lighter. The layer is held still too, so the stretch of a heavy atom's bond to one of its light atoms can be several times too low. The layer's copies are spectators, and whatever the equation names is added to them. Every structure has that same count, which stay whole on the slab but are arranged anew, and its energy is taken against the layer alone, as its own search arranged it, which needn't be the lowest way. What is added can squeeze the spectators into the rest of a small cell, which can cost more than on a wide face at this coverage. Only a metal atom that is added, bare or in a complex, may bond to spectators, and not if one of its ligands is their like. Any other bond to one counts as another species, and so as another step. Whether such a layer would form, or last at a process's temperature, isn't tested here.", "the_layer_alone_in_rev-vdW-DF2": {"copies_by_their_bonds": {"C to 1 Ru (×4)": 2}}, "known_errors": ["Against 9 binding energies of H, O and small molecules on Ru, Rh and Ir, derived from measurements, the mean absolute error was 0.33 eV (29% of the mean size) in rev-vdW-DF2, 0.49 (43%) in r²SCAN+rVV10, 0.33 (29%) in optB88-vdW and 0.29 (25%) in RPBE. In rev-vdW-DF2, all of them were too strong. RPBE's error is mostly that of NH₃ and two alkanes, which it binds too weakly or not at all. In rev-vdW-DF2, 7 differences between them of over 0.2 eV (0.61 on average) were 25% off, and 100% had the right sign. So rev-vdW-DF2 missed our pass mark (0.2 eV and 25%, with differences under 50% off and 85% right in sign). Trends between faces are barely tested. No measured case had a halogen, a precursor or a large ligand, or was on Mo or a compound.", "That check is of clean faces. Among spectators only two values were checked, water's binding among O on Ru and CO's barrier to burning among O on Rh (with 0.44 of a layer, against the measured 0.5), and the mean absolute error was 0.18 eV (20% of the mean size) in rev-vdW-DF2, 0.33 (37%) in r²SCAN+rVV10, 0.18 (21%) in optB88-vdW and 0.27 (30%) in RPBE. These are too few for a pass.", "A lower arrangement may exist. A fragment that is no step's reactant has seldom had such a start.", "Of 161 random states and tops on covered faces, a search twice as long from another seed found one lower by over 0.1 eV for 29 (18%), by 1.12 eV at most, and only a higher one for 25. It found one for 1 of the 2 that had none.", "In 14 random cases with no spin in the narrower cells, VASP's r²SCAN+rVV10 gave the saddles' heights over their two ends within 0.008 eV of this program's on average (1.0% of their mean size), and 0.04 eV at worst."], "search": "The learned potential PET-MAD relaxed 56 starts, and then 32 changes to the lowest. The starts brought the free molecule down onto the layer or into a hole in it, or took its poses from the clean face, so a lower form may lie behind a barrier. Some were set aside, as it broke up (41 starts); a spectator broke up (1 start). Another learned potential relaxed the lowest again. DFT relaxed 5 of the proposed structures.", "reaction": "O3(g) → O3*", "its_energy_eV": {"covered": {"rev-vdW-DF2": -0.61, "r²SCAN+rVV10": -0.71, "optB88-vdW": -0.71, "RPBE": -0.36, "range": "0.35 eV, 59% of their mean size (0.10 eV without RPBE)", "signs": "agree"}, "clean": {"rev-vdW-DF2": -4.0, "r²SCAN+rVV10": -4.37, "optB88-vdW": -4.08, "RPBE": -3.33}}, "entrance": "PET-MAD pressed the molecule through the layer onto the slab and lifted it off in several ways, and DFT relaxed only the highest point of the lowest one or two, with the height of its centre held and springs that keep its bonds from stretching far, which can raise it. A point whose layer then moved by over 0.8 Å is passed over, so the easiest way in may be lower. It lay 5.4 Å from the slab, and at -0.54 eV against the free molecule in rev-vdW-DF2. So no clear barrier over the gas was seen, but the potential may hide one further in. The layer moved by up to 0.3 Å in that relaxation, so a point further in may lie higher.", "in_rev-vdW-DF2": {"bonded": "it lies clear of the slab", "bonded_on_the_clean_face": "O to 1 Ru (×2)", "bonds_to_the_slab_Å": "none, and the nearest contact is 4.87 Å", "own_bonds_Å": {"O1–O2": 1.31, "O2–O3": 1.3}, "bader_charge_e": -0.4, "bader_charges_e": {"O1": -0.28, "O2": 0.13, "O3": -0.26}, "work_function_eV": {"the_layer_alone": 4.21, "with_it": 5.08}, "moment_of_the_cell_μB": 0.39, "wavenumbers_cm-1": "15 27 39 65 95 127 656 944 1055", "to_the_nearest_spectators_Å": ["O1–H(l) 2.33", "O3–C(l) 2.92"], "structure_Å": "O1 0.00 0.00 4.45; O2 1.13 -0.18 5.09; O3 1.75 -1.30 4.89; H(l) 0.11 1.02 2.36; C(l) 1.66 -1.21 1.96"}, "notes": ["Some of the clean face's values are from a cell of another width.", "O3* is bound differently on the clean face (O to 1 Ru (×2)), so the two faces' values are of unlike states."], "doubts": ["Some of these results are doubtful; see the notes after them."], "notes_on_the_results": {"doubts": ["O3* has no bond to the surface, but a Bader charge of -0.40 e in rev-vdW-DF2. The energy of such a transfer of charge depends on the cell's area, and these functionals tend to overstate it.", "In rev-vdW-DF2 4 of 5 starts of O3* didn't stay as they were. The lowest of those became 3 O*, 9.66 eV below the given state, which may be short-lived.", "On PET-MAD 42 of 56 starts of O3* broke up, so it may split where it reaches the slab, as most of those starts put it in a ready hole in the layer. Its state is only the lowest that stayed whole.", "In rev-vdW-DF2 1 of 2 starts of O3* on the clean face didn't stay as they were. The lowest of those became O2* + O*, 2.28 eV below the given state, which may be short-lived.", "On PET-MAD 47 of 48 starts of O3* on the clean face broke up, so it may split as it lands. Its state is only the lowest that stayed whole."]}, "run_times": ["a search for a fragment's layers with the learned potential PET-MAD (198 atoms): 7,000 s on 16 vCPUs (AMD EPYC).", "anneals by molecular dynamics, and relaxations with a learned potential, and not DFT (128 atoms): 88 s on one shared H100.", "relaxations with a learned potential, and not DFT, 2 runs (128 to 131 atoms): 2 to 4 s each on one shared H100.", "rev-vdW-DF2 relaxation of a slab in our DFT code, 9 runs (128 to 131 atoms): 254 to 2,865 s each on 16 vCPUs (AMD EPYC, Intel Xeon).", "rev-vdW-DF2 single point on a slab in our DFT code, with a search for lower electronic states, 6 runs (128 to 131 atoms): 129 to 2,718 s each on 16 vCPUs (AMD EPYC, Intel Xeon).", "a search for a fragment's poses with the learned potential PET-MAD (103 atoms): 1,063 s on 16 vCPUs (AMD EPYC).", "a search for a fragment's poses among spectators with the learned potential PET-MAD (131 atoms): 1,490 s on 16 vCPUs (AMD EPYC).", "r²SCAN+rVV10 single point on a slab in our DFT code, with a search for lower electronic states, 4 runs (128 to 131 atoms): 284 to 9,133 s each on 16 vCPUs (AMD EPYC, Intel Xeon).", "optB88-vdW single point on a slab in our DFT code, with a search for lower electronic states, 4 runs (128 to 131 atoms): 104 to 594 s each on 16 vCPUs (AMD EPYC, Intel Xeon).", "RPBE single point on a slab in our DFT code, with a search for lower electronic states, 4 runs (128 to 131 atoms): 68 to 578 s each on 16 vCPUs (AMD EPYC, Intel Xeon).", "rev-vdW-DF2 relaxation with a molecule's height held in our DFT code, with the learned potential PET-MAD choosing the steps, 2 runs (131 atoms): 245 to 493 s each on 16 vCPUs (AMD EPYC, Intel Xeon).", "rev-vdW-DF2 force constants of an adsorbate by finite differences in our DFT code (131 atoms): 822 s on 16 vCPUs (AMD EPYC)."]}